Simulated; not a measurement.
{"formula": "Ca2BiVO6", "space_group": "Cmc2_1", "property": "point defect", "of": {"defect": "Yb on Ca's site"}, "method": {"name": "r²SCAN supercell at one k-point, searched from several starting structures in PBEsol, corrected for its size, and set against HSE06's band edges", "program": "VASP 6.6.1, with our DFT code for the band edges and the permittivity, and pydefect 0.10.1 for the correction", "known_error": "Levels of a 4f shell weren't checked against measurement, but in r²SCAN Eu's lay 1.1 and 2.9 eV nearer the valence band, in two crystals, than an empirical model of spectra puts them; formation energies were 0.5 eV off for Schottky and Frenkel pairs, nearly all in halides, and a like calculation of neutral oxygen vacancies was 0.8 eV off."}, "notes": ["Charges from +2 to −2 were calculated, in a supercell of 80 atoms whose images lie 10.5 Å apart. There, at one mean-value k-point, away from Γ, VASP relaxed 16 defect structures with PBEsol, and then, with r²SCAN, the best at each charge that the defect held. A relaxation stops, often at its first step in the second functional, once it is predicted to gain under 4 meV more in the first or 8 meV in the second, and that gain is counted. One that runs out of steps may have up to 50 meV left. The size correction (after Kumagai and Oba) uses a static permittivity of 9.9 to 15.7 by axis.", "An electron that might trap itself beside it wasn't sought. Only the nearest neighbours are listed, so longer bonds may be left out."], "caution": "Some of these results are doubtful; see the notes after them.", "structure": {"cell": {"a": 8.877, "b": 11.937, "c": 5.545}, "sites": [["Ca", "8b", 0.1965, 0.1064, 0], ["Bi", "4a", 0, 0.4099, 0.0139], ["V", "4a", 0, 0.1836, 0.4523], ["O", "4a", 0, 0.0534, 0.3216], ["O", "4a", 0, 0.1825, 0.7621], ["O", "8b", 0.1525, 0.496, 0.7532], ["O", "8b", 0.1559, 0.2475, 0.3343]], "relaxed_in": "r²SCAN", "starting_structure": "a calculated one from the Materials Project"}, "values": {"stable_charges": null, "transition_levels": null, "formation_energy_with_fermi_level_at_valence_band_top_eV": null, "formation_energy_with_fermi_level_in_mid_gap_eV": null}, "ground_state": {"method": "r²SCAN", "program": "our DFT code", "energy_above_hull_meV_per_atom": 0, "magnetic_order": "none"}, "notes_on_the_results": {"notes": ["The band edges are HSE06's, by our DFT code, 4.2 eV apart. Aligned by the mean electrostatic potential, HSE06's valence-band top lies 0.43 eV below r²SCAN's, and its conduction-band bottom 0.55 eV above r²SCAN's, whose gap is 3.22 eV with the supercell's settings. These values leave out spin–orbit coupling, which hardly changes the ground state's gap. Unless it is said below, a deep level stays put while those edges move, so its depth changes by that edge's shift.", "The defect's levels aren't settled, since at a charge of +2, +1, 0, −1 and −2 a run didn't finish or didn't settle.", "The study goes on without counting those runs of the defect, so none of the numbers below is settled. That leaves no calculated state at a charge of +2, +1, −1 and −2, though one there may be stable. It may lie far lower, so any formation energy below may be far too high, and any charge beyond those that were calculated is a guess. The states that are counted give no level in the gap.", "At a charge of 0, it has 7 O at 2.28 to 2.71 Å, where Ca had 7 O at 2.29 to 2.77 Å.", "Formation energy, not settled: 0.44 eV with the Fermi level in mid-gap (0.44 eV at the valence-band top and 0.44 eV at the conduction-band bottom), under the conditions of growth that favour the defect most, with chemical potentials, counted from the elements at 0 K, of −5.13 eV for Yb and −4.49 eV for Ca, in equilibrium with elemental Bi, solid CaBiVO₅ from the Materials Project, solid Yb₂O₃ from the Materials Project and solid Yb₂VO₅ from the Materials Project.", "At a charge of +2, +1, 0, −1 and −2 at least one starting structure didn't settle, or rearranged the whole cell, and is left out. Where Yb has a partly filled d or f shell, its levels are less sure, since r²SCAN misplaces such a shell. Spin–orbit coupling is left out, though it is strong in the f shell of Yb. Not every starting structure settled in the search for a distortion that traps a hole at a charge of 0, so a lower state at a charge of +1 may have been missed.", "The remaining notes are on the crystal's structure and ground state.", "Without spin–orbit coupling, a wide gap in r²SCAN of an oxide of Bi is typically within about 10% of the measured edge of absorption."]}, "run_times": {"this_property": ["Our DFT code, r²SCAN single point (20 atoms, 36 k-points): 10 s on 4 vCPUs (AMD EPYC 9R45).", "Our DFT code, HSE06 single point with band energies (20 atoms, 36 k-points, bands at 4 k-points): 1.8 min on 16 vCPUs (AMD EPYC).", "Our DFT code, r²SCAN single point with band energies (20 atoms, 64 k-points, bands at 4 k-points): 21 s on 4 vCPUs (Intel Xeon 6975P-C).", "Our DFT code, r²SCAN DFPT Γ-point phonons, permittivity and Born charges with their ground state (20 atoms, 36 k-points, further k-points of its own for the field's response): 6 s on one H100 GPU.", "pydefect, finite-size charge corrections, 5 runs: 2 to 5 s each on 4 vCPUs (AMD EPYC), summing to 16 s.", "Its runs, timed or not, include those on the perfect crystal, and any on an element, but not those behind its hull of competing phases."]}}